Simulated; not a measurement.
{"formula": "YTa3O9", "space_group": "P2_1/m", "property": "dielectric response", "method": {"name": "r²SCAN perturbation theory, at 0 K", "program": "dft", "known_error": "In our tests against measurements, in r²SCAN, electronic permittivities under 5, in transition metals' compounds, were typically 10% off (4 crystals)."}, "notes": ["The indices and the reflectance, at normal incidence, hold well below the gap and above the vibrations, and the polarisability is by Clausius and Mossotti's relation. A single permittivity is a mean over directions, and the single index and the reflectance follow from the mean electronic permittivity. The principal indices are listed lowest first, and the birefringence is their spread.", "Tensors have x along a and y in the plane of a and b, and a Born tensor is that of the atom at its site's listed position, with a row for each direction of the field. An element's sites are numbered in the structure's order.", "The listed frequencies are harmonic, at Γ and transverse, with each degenerate set given once, and a negative one is imaginary. Stability away from Γ wasn't calculated.", "The values leave out spin–orbit coupling.", "The remaining notes are on the crystal's structure and ground state.", "In a wide-gap oxide of Ti, V, Nb, Ta, Mo or W, the gap in r²SCAN is typically 0 to 15% below the measured edge of absorption, by our tests."], "caution": "The crystal's structure or ground state is in some doubt; see the notes after the results.", "values": {"static_permittivity": null, "electronic_permittivity": 4.85, "ionic_permittivity": null, "refractive_index": 2.2, "principal_refractive_indices": [2.154, 2.195, 2.259], "birefringence": 0.105, "reflectance_below_the_gap": 0.141, "electronic_polarisability_Å3_per_formula_unit": 21.6, "static_permittivity_tensor": null, "electronic_permittivity_tensor": [[4.76, 0, 0.08], [0, 5.1, 0], [0.08, 0, 4.69]], "born_charges_e": [{"site": "Y", "mean": 4.06, "tensor": [[4.82, 0, 0.47], [0, 3.85, 0], [0.22, 0, 3.52]]}, {"site": "Ta1", "mean": 8.14, "tensor": [[7.42, -1.45, -0.92], [1.58, 9.15, -0.27], [1.61, -0.02, 7.85]]}, {"site": "Ta2", "mean": 6.65, "tensor": [[6.31, 0.26, 0.45], [-1.07, 7.07, -0.39], [-0.53, -0.1, 6.56]]}, {"site": "O1", "mean": -3.24, "tensor": [[-1.43, 0, 0.22], [0, -6.91, 0], [-0.13, 0, -1.38]]}, {"site": "O2", "mean": -2.86, "tensor": [[-1.78, 0, -0.5], [0, -5.06, 0], [-0.48, 0, -1.73]]}, {"site": "O3", "mean": -2.81, "tensor": [[-1.97, 0, 0.28], [0, -5.11, 0], [0.47, 0, -1.34]]}, {"site": "O4", "mean": -2.87, "tensor": [[-3.58, 0.26, 1.67], [0.45, -1.72, 0.32], [1.47, 0.33, -3.32]]}, {"site": "O5", "mean": -2.67, "tensor": [[-2.78, 0.28, 0.35], [0.27, -2.06, -0.29], [0.69, -0.22, -3.18]]}, {"site": "O6", "mean": -2.75, "tensor": [[-3.47, -0.11, -2.24], [0.01, -1.26, 0.11], [-2.47, 0.08, -3.52]]}], "infrared_active_frequencies_cm-1": [-38, 63, 87, 124, 132, 146, 149, 161, 162, 167, 193, 198, 207, 224, 239, 248, 285, 308, 321, 325, 330, 345, 355, 367, 386, 399, 406, 447, 459, 471, 487, 488, 566, 586, 593, 631, 681, 825, 871], "permittivity_that_each_adds": null, "other_optical_frequencies_cm-1": [76, 118, 134, 137, 167, 174, 191, 213, 225, 232, 263, 267, 287, 292, 313, 342, 358, 366, 371, 388, 404, 424, 430, 446, 466, 484, 503, 551, 606, 615, 648, 660, 703, 869, 940, 961], "highest_polar_longitudinal_frequency_cm-1": 945}, "structure": {"cell": {"a": 5.261, "b": 7.449, "c": 8.221, "beta": 92.45}, "sites": [["Y", "2e", 0.034, 0.25, 0.4351], ["Ta", "2a", 0, 0, 0], ["Ta", "4f", 0.4724, 0.0076, 0.6978], ["O", "2e", 0.0994, 0.25, 0.979], ["O", "2e", 0.3357, 0.25, 0.6546], ["O", "2e", 0.4232, 0.25, 0.3126], ["O", "4f", 0.148, 0.5641, 0.7844], ["O", "4f", 0.2589, 0.5428, 0.467], ["O", "4f", 0.3254, 0.556, 0.1196]], "relaxed_in": "r²SCAN", "starting_structure": "a calculated one from the Materials Project"}, "ground_state": {"method": "r²SCAN", "program": "dft", "energy_above_hull_meV_per_atom": 1, "magnetic_order": "none"}, "notes_on_the_results": {"notes": ["The static permittivity is too unsure to count as a result. A vibration at Γ is imaginary, at 38i cm⁻¹, so in r²SCAN the crystal would distort, unless zero-point motion or heat holds it. The ions' response holds only at a minimum. Moving the atoms along the vibration at 38i cm⁻¹ would lower the space group to P2_1. From the electrons and the real vibrations alone, the static permittivity would be 63.1 along b, and from 26.8 to 36.4 in the plane of a and c, with a mean of 42.1.", "The lowest optical vibration's kinetic energy is 93% Ta, and the highest one's 99% O.", "By site, the lowest vibration's kinetic energy is 78% Ta1 and 14% Ta2.", "The structure's symmetry forbids piezoelectricity.", "The remaining notes are on the crystal's structure and ground state.", "Learned potentials relaxed some other structures of this formula and put them higher, and DFT didn't calculate them, so one may still be lower."]}, "run_times": {"this_property": ["r²SCAN DFPT Γ-point phonons, permittivity and Born charges with their ground state (26 atoms, 36 k-points, 36-point k-mesh for the density and further k-points of its own for the field's response): 71 s on 16 vCPUs (AMD EPYC).", "r²SCAN DFPT Γ-point phonons with their ground state (26 atoms, 112 k-points): 2.3 min on 16 vCPUs (AMD EPYC).", "Together these used 56 vCPU-minutes."]}}